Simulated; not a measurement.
{"formula": "SrPmAgS3", "space_group": "P2_1/m", "property": "band gap", "method": {"name": "HSE06, without phonons or spin–orbit coupling", "program": "our DFT code", "known_error": "In our tests on 80 compounds of Cu or Ag, HSE06 missed the measured gap by 0.35 eV on average, and was usually too narrow."}, "notes": ["Real 4f levels can lie within the gap, and absorb light below it.", "Coordinates of k are in the reciprocal axes of the conventional cell.", "The remaining notes are on the crystal's structure and ground state.", "Pm is calculated as trivalent, with its 4f electrons held in the core, so their moment and levels are left out. Its PAW file is pslibrary's, regenerated with an added f projector that was set by agreement with VASP."], "values": {"band_gap_eV": 1.9, "gap_type": "indirect, but nearly direct", "valence_top_at": "Γ", "conduction_bottom_at": "zone-boundary point k = (0, 0, 0.5)", "least_direct_gap_eV": 1.92, "least_direct_gap_at": "zone-boundary point k = (0, 0, 0.5)"}, "structure": {"cell": {"a": 8.375, "b": 4.079, "c": 8.947, "beta": 103.26}, "sites": [["Ag", "2e", 0.0941, 0.25, 0.0844], ["Sr", "2e", 0.1907, 0.25, 0.731], ["Pm", "2e", 0.6718, 0.25, 0.6707], ["S", "2e", 0.1026, 0.25, 0.3692], ["S", "2e", 0.5664, 0.25, 0.3434], ["S", "2e", 0.7563, 0.25, 0.9962]], "relaxed_in": "r²SCAN", "starting_structure": "a calculated one from the Alexandria database"}, "ground_state": {"method": "r²SCAN", "program": "our DFT code", "energy_above_hull_meV_per_atom": 12, "band_gap_eV": 1.35, "magnetic_order_without_4f_moments": "none"}, "run_times": {"this_property": ["Our DFT code, HSE06 single point with band energies (12 atoms, 48 k-points, bands at 2 k-points): 2.5 min on 16 vCPUs (Intel Xeon)."]}}